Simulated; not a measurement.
{"formula": "Rb5O2Br", "space_group": "Cmcm", "property": "refractive index and optical absorption", "method": {"name": "r²SCAN+rVV10 by independent particles, moved to HSE06's gap, without excitons, local fields, phonons or spin–orbit coupling", "program": "dft", "known_error": "In our tests on 54 crystals with direct gaps over 1.2 eV, it missed the refractive index measured below the gap by 3% on average, while Abbe numbers were about a quarter too high, and absorption near the edge was often only half the measured."}, "notes": ["The onsets share the error of HSE06's gap. In our tests on 150 semiconductors to which it gave 1 to 4 eV, HSE06 missed the measured gap by 0.3 eV on average, and was up to about 1 eV too narrow in ionic ones."], "caution": "Some of these results are doubtful; see the notes after them.", "structure": {"cell": {"a": 5.682, "b": 12.537, "c": 13.965}, "sites": [["Rb", "4c", 0, 0.1979, 0.25], ["Rb", "8f", 0, 0.0526, 0.615], ["Rb", "8f", 0, 0.3392, 0.5273], ["O", "8f", 0, 0.1456, 0.0582], ["Br", "4c", 0, 0.4815, 0.25]], "relaxed_in": "r²SCAN+rVV10", "starting_structure": "a calculated one from the Alexandria database"}, "values": {"refractive_index_at_long_wavelengths": 1.75, "electronic_permittivity": 3.07, "refractive_index_at_589_nm": 1.96, "refractive_index_at_589_nm_by_polarisation": {"along a": 1.76, "along b": 2.18, "along c": 1.93}, "birefringence_at_long_wavelengths": 0.163, "birefringence_at_589_nm": 0.428, "abbe_number": null, "onset_of_direct_absorption_at_1_per_μm_eV": 1.87, "onset_above_band_gap_eV": 0.2, "onset_of_direct_absorption_at_10_per_μm_eV": 3.08, "direct_absorption_at_589_nm_per_μm": 3.9, "efficiency_of_an_ideal_solar_cell_0.5_μm_thick_by_direct_absorption_percent": 22.2}, "ground_state": {"method": "r²SCAN+rVV10", "program": "dft", "energy_above_hull_meV_per_atom": 55, "magnetic_order": "none"}, "notes_on_the_results": {"notes": ["Every transition is moved up by 0.86 eV, which makes the least direct gap 1.68 eV, as in HSE06. That is also its band gap, to within 0.02 eV.", "The transition across r²SCAN+rVV10's least direct gap, at Γ, is forbidden or nearly so: its Kane energy 2|p|²/m is under 0.01 eV. No transition at that point up to 3.0 eV higher has a mean Kane energy of 1 eV.", "Some polarisation reaches 1 per μm at 1.84 eV, and at 1.99 eV all of them do, a spread of 0.15 eV. By axis, it is first reached at 1.84 eV along a, 1.99 eV along b and 1.85 eV along c.", "Up to 9 eV, the mean ε₂, smoothed by 0.1 eV, has 5 peaks, of which the lowest in energy and the most prominent are 1.2 at 3.2 eV, 1.6 at 5.4 eV, 1.6 at 6.5 eV and 2.5 at 8.8 eV.", "Light of 589 nm lies above the direct gap, so the index there is the real part of a complex one, which we haven't tested and which can change fast with the wavelength. The mean index doesn't rise from 656 nm to 486, where it is 1.94 and 1.84, so it has no Abbe number.", "Sunlight (AM1.5G) offers 23.5 mA/cm² above the band gap of 1.67 eV, of which a film 500 nm thick on a mirror, with no reflection at its front, absorbs 17.7. With only the radiative loss of a perfect absorber with that gap, a film's efficiency would be 22.2%. That is as uncertain as the absorption near the edge.", "The shift exceeds the gap that it corrects, so the strength of the absorption near the edge is uncertain.", "The remaining notes are on the crystal's structure and ground state.", "The crystal's relaxation moved far from the starting structure.", "At its size, the gap in r²SCAN+rVV10 is typically 20 to 40% too narrow, by our tests, and can be under half the real one."]}, "run_times": {"this_property": ["HSE06 single point with band energies (16 atoms, 30 k-points, bands at 4 k-points): 25 s on 32 vCPUs (Intel Xeon).", "r²SCAN+rVV10 single point with independent-particle optics (16 atoms, 80 k-points, 40-point k-mesh for the optics, 151 bands, k·p interpolation between the k-points): 26 s on 16 vCPUs (AMD EPYC).", "r²SCAN+rVV10 single point with independent-particle optics (16 atoms, 80 k-points, 1 k-point for the optics, 26 empty bands): 18 s on 16 vCPUs (Intel Xeon).", "Together these used 25 vCPU-minutes."]}}